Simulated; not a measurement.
{"formula": "Rb2K3PuO6", "space_group": "C2/m", "property": "refractive index and optical absorption", "method": {"name": "r²SCAN by independent particles, moved to HSE06's gap, without excitons, local fields, phonons or spin–orbit coupling", "program": "dft", "known_error": "We have no test on magnets, and in our tests on 54 other crystals with direct gaps over 1.2 eV, it missed the refractive index measured below the gap by 3% on average."}, "notes": ["In a magnet one shift for all transitions is crude, and those within an ion's own shell, which colour many such crystals, are missing. With Pu, spin–orbit coupling could lower the edge by anything from almost nothing to about 1.2 eV, and no value from this spectrum is corrected for that. If p, d or f levels of Pu form a band edge, spin–orbit coupling mixes them, which can brighten a weak or forbidden transition, though not one that parity forbids. r²SCAN misplaces the f levels of Pu, so the transitions from or to them are unreliable.", "Spin–orbit coupling, which is left out, splits a partly filled f shell, and may change the gap and this spectrum markedly.", "The onsets share the error of HSE06's gap. We have no test on such magnets, and in our tests on four magnetic dioxides of actinides HSE06 missed the measured gap by 0.3 eV on average.", "The remaining notes are on the crystal's structure and ground state.", "A partly filled 5f shell has several states in r²SCAN, and a calculation can end in one that is up to 0.1 eV per atom above the lowest, with another gap and another ranking of the magnetic orders.", "r²SCAN puts the filled 5f levels of plutonium too high and the empty ones too low, so the real gap may be much wider than r²SCAN's, as it was by 1.5 to 2 eV in our tests of three dioxides.", "With spin–orbit coupling a gap in r²SCAN is usually too narrow, so it needn't be nearer the real one than the gap without.", "r²SCAN can choose the wrong magnetic order, or give one to a crystal that really has none."], "caution": "The crystal's structure or ground state is in some doubt; see the notes after the results.", "values": {"refractive_index_at_long_wavelengths": 1.85, "electronic_permittivity": 3.43, "refractive_index_at_589_nm": 1.92, "refractive_index_at_589_nm_by_polarisation": {"at 22° from a": 1.91, "along b": 1.92, "at 44° from c": 1.94}, "birefringence_at_long_wavelengths": 0.018, "birefringence_at_589_nm": 0.025, "abbe_number": 14, "onset_of_direct_absorption_at_1_per_μm_eV": 3.56, "onset_above_band_gap_eV": 0.05, "onset_of_direct_absorption_at_10_per_μm_eV": 3.62, "direct_absorption_at_589_nm_per_μm": 0, "efficiency_of_an_ideal_solar_cell_0.5_μm_thick_by_direct_absorption_percent": 1.0}, "structure": {"cell": {"a": 6.741, "b": 11.561, "c": 6.341, "beta": 111.76}, "sites": [["Rb", "4g", 0, 0.1668, 0], ["K", "2c", 0, 0, 0.5], ["K", "4h", 0, 0.3377, 0.5], ["Pu", "2b", 0, 0.5, 0], ["O", "4i", 0.322, 0, 0.1923], ["O", "8j", 0.1901, 0.3765, 0.2047]], "relaxed_in": "r²SCAN", "starting_structure": "a calculated one from the Alexandria database"}, "ground_state": {"method": "r²SCAN", "program": "dft", "energy_above_hull_meV_per_atom": 11, "magnetic_order": "ferromagnetic", "kind_of_order_is_decided_in_this_method": false}, "notes_on_the_results": {"notes": ["Every transition is moved up by 1.10 eV, which makes the least direct gap 3.53 eV, as in HSE06. The band gap in HSE06 is 3.51 eV, and without phonons nothing is absorbed between the two.", "The transition across r²SCAN's least direct gap, at Γ, is forbidden or nearly so: its Kane energy 2|p|²/m is under 0.01 eV. The first transition at that point whose mean Kane energy is 1 eV or more lies 2.74 eV higher. But absorption is strong just above that gap, so the transition across the least direct gap doesn't describe the edge.", "The polarisations' onsets lie close together: their spread, from where one reaches 1 per μm to where all do, is 0.04 eV.", "Up to 11 eV, the mean ε₂, smoothed by 0.1 eV, has 5 peaks, of which the lowest in energy and the most prominent are 3.8 at 3.9 eV, 5.1 at 6.1 eV, 5.3 at 6.9 eV and 2.5 at 7.8 eV.", "The remaining notes are on the crystal's structure and ground state.", "The ground state's moments on plutonium are the spins alone, without the orbital moments that spin–orbit coupling brings. The real moments on plutonium, and their order, may be quite different, or they may vanish.", "The magnetic order is undecided, since the lowest states are too close to rank with confidence."]}, "run_times": {"this_property": ["HSE06 single point with band energies, 2 runs (12 atoms, 36 k-points, bands at 4 k-points, spin-polarised): 3.0 to 3.1 min each on 16 vCPUs (Intel Xeon).", "PBEsol+U single point, 2 runs (12 atoms, 18 k-points, spin-polarised): 12 to 14 s each on 4 vCPUs (Intel Xeon).", "PBEsol+U search for the lowest filling of the orbitals (12 atoms, 18 k-points, spin-polarised, light settings): 77 s on 4 vCPUs (Intel Xeon).", "r²SCAN single point with independent-particle optics, 2 runs (12 atoms, 180 k-points, spin-polarised): 30 s (1 k-point for the optics, 32 empty bands) and 10 min (58 empty bands, k·p interpolation between the k-points) on 16 vCPUs (Intel Xeon).", "Together these used 4.7 vCPU-hours."]}}